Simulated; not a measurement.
{"formula": "Cs3Bi2Br9", "space_group": "P-3m1", "property": "phonon spectrum", "method": {"name": "harmonic phonons by finite displacements in r²SCAN+rVV10", "program": "Our DFT code for the forces and phonopy 4.13 for the interpolation, with our own scripts for the force constants and sums", "known_error": "In our tests of r²SCAN, 11 of 136 crystals with a measured structure had an imaginary mode, and in 7 crystals whose lowest mode was at 20i to 73i cm⁻¹, VASP's lay within 9 cm⁻¹ of it."}, "notes": ["The force constants are from frozen waves at 4 distinct wavevectors, on a superlattice that is at least 15 Å across.", "The LO–TO splitting is from Born charges and ε∞ found by perturbation theory in our DFT code with r²SCAN.", "The zone's boundary is listed only where a wave doubles the cell.", "The dispersion's lines are in the reciprocal axes of the conventional cell, and run from Γ up to the wave that doubles the primitive cell. A point with * is interpolated, which is least sure for the lowest branches, and can make a real mode imaginary. At ζ = 0 the longitudinal modes have their shift for that direction.", "A negative frequency is an imaginary one.", "The vibrations are calculated without spin–orbit coupling, which can shift them with such heavy atoms.", "The remaining notes are on the crystal's structure and ground state.", "Without spin–orbit coupling, the gap in r²SCAN+rVV10 of a compound of Pb, Bi or Po can be far wider than the real one, as it is in PbTe and Bi₂Te₃.", "With spin–orbit coupling a gap in r²SCAN+rVV10 is usually too narrow, so it needn't be nearer the real one than the gap without."], "caution": "Some of these results are doubtful; see the notes after them.", "structure": {"cell": {"a": 7.896, "c": 9.798}, "sites": [["Cs", "1a", 0, 0, 0], ["Cs", "2d", "1/3", "2/3", 0.336], ["Bi", "2d", "1/3", "2/3", 0.8068], ["Br", "3e", 0.5, 0, 0], ["Br", "6i", 0.1638, 0.8362, 0.6593]], "relaxed_in": "r²SCAN+rVV10", "starting_structure": "a measured one from the Crystallography Open Database"}, "values": {"has_imaginary_modes": true, "most_imaginary_frequency_cm-1": -11, "most_imaginary_at": "A", "highest_frequency_cm-1": 195, "optical_frequencies_at_gamma_cm-1": [16, 16, 20, 28, 28, 31, 32, 38, 38, 39, 39, 39, 41, 41, 43, 49, 50, 50, 64, 64, 66, 66, 68, 68, 72, 72, 75, 77, 77, 92, 131, 131, 149, 169, 169, 170, 170, 181, 195], "frequencies_at_zone_boundary_cm-1": {"A": [-11, -11, 7, 16, 16, 27, 27, 28, 37, 39, 39, 41, 41, 41, 42, 42, 45, 47, 47, 50, 50, 60, 60, 60, 60, 60, 70, 75, 75, 77, 79, 79, 92, 129, 129, 164, 164, 176, 176, 177, 192, 192], "M": [2, 21, 27, 27, 31, 34, 37, 38, 38, 38, 39, 39, 41, 43, 44, 46, 46, 47, 50, 51, 52, 52, 56, 59, 59, 65, 68, 70, 73, 78, 79, 82, 86, 128, 141, 145, 164, 172, 175, 181, 186, 191], "L": [17, 25, 28, 28, 29, 32, 32, 34, 37, 37, 37, 38, 40, 41, 42, 44, 48, 50, 52, 52, 53, 55, 60, 62, 63, 66, 69, 70, 70, 74, 75, 82, 89, 131, 135, 146, 169, 170, 174, 177, 184, 192]}, "dispersion_cm-1": {"(ζ, 0, 0)": {"ζ = 0": [0, 0, 0, 16, 16, 20, 28, 28, 31, 32, 38, 38, 39, 39, 39, 41, 43, 46, 49, 50, 50, 64, 66, 66, 68, 68, 69, 71, 72, 75, 77, 77, 92, 131, 149, 151, 169, 169, 170, 181, 190, 195], "ζ = 1/4*": [11, 16, 16, 25, 26, 29, 31, 34, 36, 36, 38, 38, 39, 39, 40, 43, 44, 47, 49, 51, 52, 59, 60, 62, 64, 68, 69, 71, 74, 76, 76, 78, 89, 130, 143, 149, 166, 172, 173, 183, 189, 191], "ζ = 1/2": [2, 21, 27, 27, 31, 34, 37, 38, 38, 38, 39, 39, 41, 43, 44, 46, 46, 47, 50, 51, 52, 52, 56, 59, 59, 65, 68, 70, 73, 78, 79, 82, 86, 128, 141, 145, 164, 172, 175, 181, 186, 191]}, "(ζ, ζ, 0)": {"ζ = 0": [0, 0, 0, 16, 16, 20, 28, 28, 31, 32, 38, 38, 39, 39, 39, 41, 43, 46, 49, 50, 50, 64, 66, 66, 68, 68, 69, 71, 72, 75, 77, 77, 92, 131, 149, 151, 169, 169, 170, 181, 190, 195], "ζ = 1/3*": [22, 24, 24, 30, 33, 33, 33, 37, 37, 39, 40, 40, 43, 43, 46, 47, 48, 48, 50, 51, 53, 53, 56, 56, 61, 61, 66, 74, 75, 75, 79, 82, 82, 129, 144, 144, 168, 168, 173, 182, 182, 191], "ζ = 1/2": [2, 21, 27, 27, 31, 34, 37, 38, 38, 38, 39, 39, 41, 43, 44, 46, 46, 47, 50, 51, 52, 52, 56, 59, 59, 65, 68, 70, 73, 78, 79, 82, 86, 128, 141, 145, 164, 172, 175, 181, 186, 191]}, "(0, 0, ζ)": {"ζ = 0": [0, 0, 0, 16, 16, 20, 28, 28, 31, 32, 38, 38, 39, 39, 39, 41, 41, 49, 50, 50, 51, 64, 64, 66, 68, 68, 69, 71, 71, 76, 77, 77, 92, 131, 131, 169, 169, 170, 170, 176, 190, 195], "ζ = 1/4*": [5, 5, 11, 11, 14, 20, 28, 28, 32, 37, 39, 39, 39, 40, 40, 43, 43, 48, 50, 51, 51, 62, 62, 62, 64, 64, 70, 74, 74, 77, 78, 78, 92, 130, 130, 165, 165, 174, 174, 177, 190, 194], "ζ = 1/2": [-11, -11, 7, 16, 16, 27, 27, 28, 37, 39, 39, 41, 41, 41, 42, 42, 45, 47, 47, 50, 50, 60, 60, 60, 60, 60, 70, 75, 75, 77, 79, 79, 92, 129, 129, 164, 164, 176, 176, 177, 192, 192]}}, "density_of_states": {"bin_width_cm-1": 10, "percent_of_modes": [1, 3, 8, 18, 15, 10, 10, 10, 4, 0, 0, 0, 1, 3, 2, 1, 3, 5, 5, 2], "percent_imaginary": 0.2}, "mean_frequency_cm-1": null, "zero_point_energy_meV_per_atom": null, "vibrational_entropy_J_per_K_mol_atoms": null, "isochoric_heat_capacity_J_per_K_mol_atoms": null}, "measured": ["The measured highest Raman-active phonon that isn't an LO mode is 191 cm⁻¹, at room temperature, by Raman scattering, on a powder (Samanta et al., arXiv:2302.00226, 2023).", "A measured frequency includes anharmonicity, which a harmonic one leaves out, and a mode that the measurement doesn't see can lie higher.", "Measured: highest zone-centre phonon 191.1 cm⁻¹ (powder, 295 K, Raman scattering).", "Measured: highest zone-centre phonon 192 cm⁻¹ (trigonal (I), powder, 300 K, Raman).", "Measured: highest zone-centre phonon 190 cm⁻¹ (vacancy-ordered layered perovskite, 300 K, Raman spectroscopy)."], "ground_state": {"method": "r²SCAN+rVV10", "program": "our DFT code", "energy_above_hull_meV_per_atom": 0, "magnetic_order": "none"}, "notes_on_the_results": {"notes": ["There are imaginary modes at 1 of the 4 wavevectors that were calculated. The lowest calculated mode is 11i cm⁻¹ at A. It has 98% of its kinetic energy on Br. Br moves furthest. So the crystal would probably distort at 0 K, unless zero-point motion prevents it. Heat can make such a structure stable, which harmonic phonons can't show.", "The optical frequencies at Γ are without the shift of the longitudinal modes, which takes none above the highest.", "The sums over the modes don't count as values, since they need every mode to be real. With every imaginary mode, which is 0.2% of all, taken as a real one of the same size, the sums over the zone give a mean frequency of 74 cm⁻¹, a zero-point energy of 13.7 meV per atom, and at 298 K an entropy of 56.6 and a heat capacity of 24.6 J/(K·mol of atoms). The lowest gap in the spectrum runs from 92 to 128 cm⁻¹."]}, "run_times": {"this_property": ["Our DFT code, r²SCAN+rVV10 single point (14 atoms, 48 k-points): 23 s on 4 vCPUs (AMD EPYC).", "Our DFT code, r²SCAN+rVV10 single point, 47 runs: from 9 s (14 atoms, 48 k-points) to 30 s (28 atoms, 24 k-points) on 16 vCPUs (AMD EPYC), summing to 15 min.", "Our DFT code, r²SCAN DFPT permittivity and Born charges with their ground state (14 atoms, 36 k-points, further k-points of its own for the field's response): 15 s on 16 vCPUs (AMD EPYC).", "phonopy, phonon spectrum and thermal properties from given force constants (14 atoms): 4 s on 4 vCPUs (AMD EPYC).", "phonopy, phonon density of states from given force constants (14 atoms): 2 s on 4 vCPUs (AMD EPYC).", "phonopy, phonon dispersion from given force constants (14 atoms): 2 s on 4 vCPUs (AMD EPYC).", "Together these used 4.2 vCPU-hours."]}}